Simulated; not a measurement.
{"property": "capture of carriers at a defect's level", "host": "β-Ga₂O₃", "formula": "Ga2O3", "space_group": "C2/m", "defect": "S on a site of O next to Ti on a site of Ga", "symbol": "S_O–Ti_Ga", "level": "(+1/0)", "lies_on": "site 1 of O's 3 kinds (3 Ga at a mean 1.91 Å in the crystal) and site 2 of Ga's 2 kinds (6 O at a mean 2.00 Å in the crystal)", "series": ["Capture at the levels of S_O–Ti_Ga in β-Ga₂O₃", "Capture at the (+1/0) level of S_O in β-Ga₂O₃, alone and with a neighbouring defect", "Capture at the (+1/0) level of Ti_Ga in β-Ga₂O₃, alone and with a neighbouring defect"], "method": "Every value is calculated by DFT, and not measured, in our plane-wave PAW DFT code. Each is under its method's name: the screened hybrid HSE06; DD-r²SCAN, which is r²SCAN with a share of 1/ε∞ = 0.265 of unscreened exact exchange; the middle-range hybrid HISS; or plain r²SCAN, whose gap is too narrow. The cell has 170 sites, on r²SCAN's lattice, with one mean-value k-point and smooth cutoffs centred on 510 eV (HSE06 and HISS) and 540 eV (DD-r²SCAN and r²SCAN). Each charge's start came from a search of many sites, shapes and spins in r²SCAN and HSE06, on an earlier build. HSE06 relaxed those starts. To find two states that a downhill path joins, one charge's structure is then given the other charge and relaxed. Each method relaxed both states at those spins, and followed each along the line through the minima, with closed shells kept unpolarised. Lower electronic states were searched for at both minima's structures, and not at the other points. The points take a looser SCF tolerance than the default, which moved a test's energy by under 0.2 meV. Where the carrier leaves its orbital on the defect, the difference of the two curves is extended as a straight line. Levels have Kumagai and Oba's correction (Phys. Rev. B 89, 195205), and count from that method's own band edges. The ions beyond the cell are added, as a second vibration that a point charge displaces, to the relaxation energies, Huang–Rhys factors, light, barriers and cross-sections. Cross-sections follow Alkauskas, Yan and Van de Walle (Phys. Rev. B 90, 075202), on each method's anharmonic curves. All take HSE06's electron–phonon coupling with the bands within 26 meV of the edge, uncorrected for the cell's charge, and a point charge's Sommerfeld factor at HSE06's harmonic mean mass. That analysis is by our own code. There is no spin–orbit coupling, dispersion term, vibrational entropy or narrowing of the gap by vibrations.", "lab_check": {"result": "This kind missed most of the marks that were set before it was compared with measurements. Only its levels passed. The figures are HSE06's, mostly for Si, Ge and GaN, and no gate oxide or silicon nitride was checked.", "levels": "Passed in HSE06 and DD-r²SCAN, and missed in the other two. 55 of 57 were found, and missed by 0.13 eV on average (10% of the gap), and by up to 0.67. DD-r²SCAN's missed by 0.13, HISS's by 0.18 and r²SCAN's by 0.28. Differences within a host missed by 0.14 eV, which is 90% of their mean size, though those over 0.2 eV had the right sign in 93% of pairs. The only three in oxides (Ga₂O₃ and ZnO) were all about 0.4 eV too shallow (34 to 71% of their depth). HSE06's gaps of GaN and AlN are 8% too narrow, and the other hybrids' 5 to 16% too wide. Oxides' gaps may be further off.", "relaxation_energies": "Missed. 20 were too large by 0.17 eV on average (53% of the measured mean), as an offset and not a factor, and the other hybrids' were larger still. In GaN about 0.07 eV of that comes from how the measured ones are defined. Changes within a host were good to 28%, and those over 0.1 eV had the right sign in 96% of pairs. Ten phonon energies were 37% too low, largely as they leave out the ions beyond the cell.", "light": "Missed. All 16 energies were too low, by 0.45 eV on average (17%; DD-r²SCAN's missed by 12% and HISS's by 11%) and by up to 1.3 in ZnO, though changes over 0.2 eV within a host all had the right sign. Ten widths in GaN were within 11% on average, but their order was unreliable.", "cross_sections": "Missed badly. 30 of 44 got a value. The 16 that release under three times their relaxation energy were off by a median factor of 10, and by up to 10⁵. The other 14 were off by a median factor of about 6,000, and by up to 10¹⁰ or more, nearly all too low, as were all 7 at attractive centres.", "barriers": "Missed. The cross-sections' own had a value for only 11, which missed by 0.02 eV on average, or as much as their size. Of the 16 classical barriers on the curves, 8 were under 0.1 eV, and the rest were 0.12 to 2.3 eV. So a high barrier or a small cross-section here doesn't show that the real capture is slow."}, "known_error": "A random sample, of 69 levels of 25 defects, was repeated in HSE06 in a cell about twice as large, at one k-point. In gaps over 2 eV the levels moved by 0.3% of the gap on average, the relaxation energies by 1.5% of their mean and the barriers by 5% of theirs. In narrower gaps those were 1.3%, 7% and 27%, the last mostly in a few cases. Cross-sections typically moved under twofold, but at worst by over 10⁵ (in Ge). By the later, fuller set of those repeats, about one in nine distances between the minima, and one in seven Huang–Rhys factors, moved by 10% or more. Searching 26 crossings in all coordinates changed their barriers by about 20% of their mean, and lowered 5 by over 0.1 eV. In a small cell, VASP's HSE06 repeated 172 sums of the two relaxation energies to 0.3% of their mean in the wider gaps, and to 0.5% in the narrower. In one more it ended in another electronic state, and was 55% higher. A barrier that rests on an extended curve is rough. Searching 61 defects again, with three times the random moves, found a lower state at 7 of their 183 stable charges (4%).", "definitions": "Q is the mass-weighted distance along the straight line from the higher charge's minimum (x = 0) to the lower's (x = 1). A charge's relaxation energy is its energy at the other's structure above its own minimum. Its phonon energy is from the cell's curvature along Q about that minimum, and its Huang–Rhys factor counts the phonons in its relaxation. A barrier on the curves is the least classical energy at which the two states meet, with the carrier at its band's edge. Tunnelling or a crossing off the line can make a real activation energy far lower, and a repulsive centre's field adds to it. Marcus's is (released − λ)²/4λ, for the mean relaxation energy λ, where the two are within twofold. A capture is inverted if it releases more than the final charge's relaxation energy. Light's energies are vertical ones, between the level and that band's edge. They're given where they lie in the gap and both charges keep the carrier on the defect, and don't show that it glows. A width is at half height, for a Gaussian. It takes one vibration along the line for all those in the cell, and so is narrower than they would give wherever soft and stiff ones both take part. A cross-section is for direct capture by many phonons alone, into one final structure, and is the coefficient over √(3kT/m), with the density-of-states mass. It leaves out capture through excited or hydrogen-like states, other vibrations, Auger capture and light, so a real one can be far larger. The carrier is taken to be in its band, though many oxides trap holes by themselves. A host's atom between the sites, with an empty site beside it, has sometimes just swung aside by about 1 Å, with its bonds whole. A small v is a vacancy.", "notes_with_values_in_HSE06_unless_they_name_another_method": ["In this host HSE06 traps a hole with no defect, about 0.24 eV from its band's edge. So a defect binds one only by as much as its level is deeper than that."], "band_gap_eV": {"HSE06": 4.21, "DD-r²SCAN": 5.54, "HISS": 5.39, "r²SCAN": 3.02}, "level_above_valence_band_eV": {"HSE06": 3.37, "DD-r²SCAN": 3.86, "HISS": 3.62, "r²SCAN": 2.82}, "distance_between_the_minima_u½Å": {"HSE06": 1.56, "DD-r²SCAN": 1.58, "HISS": 1.63, "r²SCAN": 1.49}, "longest_move_of_an_atom_Å": {"HSE06": 0.12, "DD-r²SCAN": 0.13, "HISS": 0.13, "r²SCAN": 0.11}, "part_of_each_relaxation_energy_from_ions_beyond_the_cell_eV": 0.3, "states": [{"charge": 1, "net_spin_μB": 0, "structure_in_HSE06": "One S lies 0.43 Å from a 3-fold site of O, with 2 Ga at 2.20 to 2.29 Å, 1 Ti at 2.35 Å and 3 O at 2.80 to 2.83 Å. One Ti lies on a 6-fold site of Ga, with 5 O at 1.88 to 2.08 Å and 1 S at 2.35 Å. Those two atoms are 2.35 Å apart.", "relaxation_energy_eV": {"HSE06": 0.91, "DD-r²SCAN": 0.97, "HISS": 1.0, "r²SCAN": 0.82}, "phonon_energy_meV": {"HSE06": 48, "DD-r²SCAN": 49, "HISS": 49, "r²SCAN": 46}, "Huang_Rhys_factor": {"HSE06": 17.0, "DD-r²SCAN": 17.0, "HISS": 18.0, "r²SCAN": 15.0}}, {"charge": 0, "net_spin_μB": 1, "structure_in_HSE06": "One S lies 0.46 Å from a 3-fold site of O, with 2 Ga at 2.18 to 2.27 Å, 1 Ti at 2.36 Å and 1 O at 2.81 Å. One Ti lies on a 6-fold site of Ga, with 5 O at 1.94 to 2.16 Å and 1 S at 2.36 Å. Those two atoms are 2.36 Å apart.", "relaxation_is_a_rough_one_from_an_extended_curve_in": "r²SCAN", "relaxation_energy_eV": {"HSE06": 0.97, "DD-r²SCAN": 1.02, "HISS": 1.06, "r²SCAN": 0.8}, "phonon_energy_meV": {"HSE06": 47, "DD-r²SCAN": 48, "HISS": 48, "r²SCAN": 45}, "Huang_Rhys_factor": {"HSE06": 18.0, "DD-r²SCAN": 19.0, "HISS": 20.0, "r²SCAN": 15.0}}], "electron_capture": {"reaction": "S_O–Ti_Ga(+1) + e⁻ → S_O–Ti_Ga(0)", "centre": "attractive", "energy_released_eV": {"HSE06": 0.84, "DD-r²SCAN": 1.68, "HISS": 1.77, "r²SCAN": 0.2}, "barrier_rests_on_an_extended_curve_in": "r²SCAN", "barrier_on_the_curves_eV": {"HSE06": 0.0}, "Marcus's_barrier_eV": {"HSE06": 0.0, "DD-r²SCAN": 0.12, "HISS": 0.13, "r²SCAN": 0.11}, "emitted_light_eV": {"DD-r²SCAN": 0.66, "HISS": 0.71}, "absorbed_light_that_frees_the_carrier_eV": {"HSE06": 1.75, "DD-r²SCAN": 2.65, "HISS": 2.77, "r²SCAN": 1.02}, "doubts_on_the_cross_section": "The coupling along the line is very weak, as it is where symmetry forbids it, so other vibrations, or a band just past the edge, may carry the capture. An attractive centre often captures much faster through its hydrogen-like states.", "direct_multiphonon_cross_section_at_300_K_cm²": {"HSE06": 1.3e-16, "DD-r²SCAN": 1.9e-17, "HISS": 1.5e-17, "r²SCAN": 2.1e-18}, "its_range_among_the_hybrids_in_decades": 0.9, "in_HSE06": {"coupling_eV_per_u½Å": 0.0027, "coupling_taken_at": "S_O–Ti_Ga(0)", "Sommerfeld_factor_at_300_K": 7.7, "coefficient_at_300_K_cm³_per_s": 3e-09, "cross_section_cm²": {"150 K": 2.9e-16, "450 K": 7.9e-17}, "its_activation_energy_near_300_K_eV": -0.03}}, "hole_capture": {"reaction": "S_O–Ti_Ga(0) + h⁺ → S_O–Ti_Ga(+1)", "centre": "neutral", "energy_released_eV": {"HSE06": 3.37, "DD-r²SCAN": 3.86, "HISS": 3.62, "r²SCAN": 2.82}, "barrier_on_the_curves_eV": {"DD-r²SCAN": "over 2.5"}, "Marcus's_barrier_eV": {"HSE06": 1.57, "DD-r²SCAN": 2.06, "HISS": 1.63, "r²SCAN": 1.25}, "emitted_light_eV": {"HSE06": 2.46, "DD-r²SCAN": 2.89, "HISS": 2.62, "r²SCAN": 2.0}, "its_width_at_0_K_eV": {"HSE06": 0.53, "DD-r²SCAN": 0.54, "HISS": 0.55, "r²SCAN": 0.5}, "absorbed_light_that_frees_the_carrier_eV": {"DD-r²SCAN": 4.88, "HISS": 4.68}, "doubts_on_the_cross_section": "In HSE06 the capture releases over three times its relaxation energy, where one vibration gives far too little, and other routes usually take over.", "direct_multiphonon_cross_section_at_300_K_cm²": {"HSE06": "under 1e-24", "DD-r²SCAN": "under 1e-24", "HISS": "under 1e-24", "r²SCAN": "under 1e-24"}, "in_HSE06": {"coupling_eV_per_u½Å": 0.01, "coupling_taken_at": "S_O–Ti_Ga(+1)", "Sommerfeld_factor_at_300_K": 1.0}}, "agreement_between_methods": {"the_level_lies": {"in the gap's upper half": "HSE06, DD-r²SCAN, HISS and r²SCAN"}, "the_lower_barrier_on_the_curves_is": {"the electron's": "HSE06, DD-r²SCAN, HISS and r²SCAN"}, "the_electron's_capture_is": {"not inverted": "HSE06 and r²SCAN", "inverted": "DD-r²SCAN and HISS"}, "the_hole's_capture_is": {"inverted": "HSE06, DD-r²SCAN, HISS and r²SCAN"}, "range_of_λ_among_the_hybrids_as_percent_of_its_mean": 9}, "atoms_in_HSE06": {"orbital_that_takes_the_carrier": "By Löwdin's projections at x = 0.5 and one k-point, which can make like atoms differ, it has 86% on Ti1 (mostly d), and 0% on the half of the atoms that is furthest from the defect.", "bonds_and_near_distances_that_change_most_Å_from_+1_to_0": ["O3–Ti1 1.921 → 2.055", "O2–Ti1 1.887 → 2.003", "Ga3–O3 2.185 → 2.072", "Ga2–O5 2.192 → 2.096", "O5–Ti1 2.078 → 2.160", "O2–Ga3 2.006 → 1.925"], "columns": "atom | place at x = 0, in Å from the defect's middle | move to x = 1, in Å | moments at x = 0 and 1, in μB | Bader charges likewise", "nearest_atoms": ["S1 | 0.43 0.83 -0.71 | 0.03 0.07 -0.02 | 0.00 0.02 | -1.01 -1.06", "Ti1 | -0.43 -0.83 0.71 | 0.02 0.05 -0.02 | 0.00 0.86 | 2.38 2.03", "O1 | -2.24 -0.67 0.23 | -0.04 0.00 -0.02 | 0.00 0.00 | -1.29 -1.34", "O2 | -0.07 -2.19 -0.55 | 0.06 -0.10 -0.02 | 0.00 0.02 | -1.28 -1.34", "O3 | -0.53 -2.21 2.04 | 0.02 -0.11 0.00 | 0.00 0.02 | -1.32 -1.36", "O4 | 1.55 -0.76 1.31 | 0.02 0.02 0.02 | 0.00 0.00 | -1.34 -1.36", "O5 | -0.51 0.79 2.01 | 0.01 0.11 0.03 | 0.00 0.02 | -1.35 -1.36", "Ga1 | -0.55 0.85 -2.67 | 0.01 0.00 0.01 | 0.00 0.00 | 1.85 1.84", "Ga2 | -0.37 2.50 0.65 | -0.01 -0.01 0.03 | 0.00 0.01 | 1.95 1.94", "Ga3 | -0.34 -3.82 0.58 | 0.00 0.04 0.01 | 0.00 0.01 | 2.05 2.05"]}, "curves_in_HSE06": {"columns": "x | Q in u½Å | the cell's energy in eV above its own minimum, of S_O–Ti_Ga(+1) | of S_O–Ti_Ga(0). Brackets mark a point that the curve leaves out, as one charge's electrons are changing their state there or before it, and a dash one that wasn't obtained.", "points": ["-1.85 | -2.88 | 2.618 | –", "-1.39 | -2.16 | 1.416 | –", "-0.93 | -1.45 | 0.614 | –", "-0.47 | -0.73 | 0.150 | (1.414)", "0.00 | 0.00 | 0.000 | 0.670", "0.25 | 0.39 | 0.040 | 0.373", "0.50 | 0.78 | 0.159 | 0.164", "0.75 | 1.17 | 0.352 | 0.041", "1.00 | 1.56 | 0.616 | 0.000", "1.46 | 2.28 | 1.282 | 0.135", "1.98 | 3.09 | 2.283 | 0.592", "2.52 | 3.93 | 3.594 | 1.392", "3.10 | 4.83 | 5.280 | 2.593"]}, "host_crystal": {"primitive_cell_Å": ["0.0000 3.0398 0.0000", "-1.3888 0.0000 5.6410", "6.1283 -1.5199 0.0022"], "supercell_matrix": [[-2, -2, -1], [-4, 1, 0], [1, -1, -2]], "nearest_image_Å": 12.6, "means_over_directions_in_r²SCAN": {"optical_permittivity": 3.78, "static_permittivity": 11.0, "mean_longitudinal_optical_phonon_meV": 80}, "masses_of_one_band_and_valley_in_HSE06": {"electron": {"density_of_states": 0.27, "harmonic_mean": 0.27}, "hole": {"density_of_states": 3.7, "harmonic_mean": 3.6}}}, "notes_on_the_results": {"notes_with_values_in_HSE06_unless_they_name_another_method": ["In the search for starts this pair at +1 and 0 lay above its separated parts at every Fermi level, so there it isn't bound, and would last only while they can't move."]}, "run_times": ["HSE06 relaxation and search for lower electronic states in our DFT code, 3 runs (170 atoms): 28 to 34 s each on one H100.", "HSE06 in our DFT code: both charges' relaxations, the points of both curves, and the searches for lower electronic states (170 atoms): 234 s on one H100.", "HSE06 relaxation of the perfect supercell, and band edges in the primitive cell, in our DFT code (170 atoms): 19 s on one H200.", "HSE06 electron–phonon couplings with the band edges in our DFT code (170 atoms): 200 s on one H100.", "DD-r²SCAN in our DFT code: both charges' relaxations, the points of both curves, and the searches for lower electronic states (170 atoms): 307 s on one H100.", "DD-r²SCAN relaxation of the perfect supercell, and band edges in the primitive cell, in our DFT code (170 atoms): 17 s on one H200.", "HISS in our DFT code: both charges' relaxations, the points of both curves, and the searches for lower electronic states (170 atoms): 313 s on one H100.", "HISS relaxation of the perfect supercell, and band edges in the primitive cell, in our DFT code (170 atoms): 51 s on one H200.", "r²SCAN in our DFT code: both charges' relaxations, the points of both curves, and the searches for lower electronic states (170 atoms): 954 s on 32 vCPUs (Intel Xeon 6975P-C).", "r²SCAN relaxation of the perfect supercell, and band edges in the primitive cell, in our DFT code (170 atoms): 20 s on 32 vCPUs (AMD EPYC)."]}